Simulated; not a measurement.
{"formula": "Cs2MgS2", "space_group": "Ibam", "property": "band gap", "method": {"name": "HSE06, without phonons or spin–orbit coupling, but for the values that name the coupling", "program": "dft", "known_error": "In our tests on 150 semiconductors to which it gave 1 to 4 eV, HSE06 missed the measured gap by 0.3 eV on average, and was up to about 1 eV too narrow in ionic ones."}, "notes": ["Coordinates of k are in the reciprocal axes of the conventional cell."], "values": {"band_gap_eV": 3.85, "gap_type": "indirect", "valence_top_at": "zone-boundary point k = (0, 1, 0)", "conduction_bottom_at": "Γ", "least_direct_gap_eV": 4.13, "least_direct_gap_at": "zone-boundary point k = (0, 1, 0)", "band_gap_with_spin_orbit_eV": 3.85}, "structure": {"cell": {"a": 7.344, "b": 13.801, "c": 6.482}, "sites": [["Cs", "8j", 0.1548, 0.3489, 0], ["Mg", "4a", 0, 0, 0.25], ["S", "8j", 0.1788, 0.0956, 0]], "relaxed_in": "r²SCAN+rVV10", "starting_structure": "a calculated one, made by putting other elements into a structure from the Materials Project or the Crystallography Open Database and relaxing it with the learned potential PET-OMat"}, "ground_state": {"method": "r²SCAN+rVV10", "program": "dft", "energy_above_hull_meV_per_atom": 0, "band_gap_eV": 3.34, "magnetic_order": "none"}, "notes_on_the_results": {"notes": ["Spin–orbit coupling doesn't change the gap in r²SCAN on this structure, and so is taken not to change HSE06's."]}, "run_times": {"this_property": ["HSE06 single point with band energies (10 atoms, 16 k-points, bands at 4 k-points): 20 s on 16 vCPUs (Intel Xeon).", "r²SCAN single point, 2 runs (10 atoms): 6 s (32 k-points) and 10 s (135 k-points) on 4 vCPUs (AMD EPYC).", "r²SCAN single point with band energies, 3 runs (10 atoms, 32 k-points): from 10 s (bands at 17 k-points) to 21 s (bands at 61 k-points) on 4 vCPUs (Intel Xeon), summing to 41 s.", "r²SCAN+SOC single point with band energies (10 atoms, 32 k-points, with a search for the band edges over many further k-points): 12 s on 16 vCPUs (AMD EPYC).", "Together these used 12 vCPU-minutes.", "Of these, the runs added for a study of the band edges with spin–orbit coupling (methods run: r²SCAN, r²SCAN+SOC) used 7.0 vCPU-minutes.", "A calculation may also rest on runs that weren't added for it."]}}